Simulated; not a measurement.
{"material": "amorphous SiO₂/largely crystalline HfO₂ with an oxide layer of 75% Pm and 25% Lu", "family": "dipole layers between amorphous silica and largely crystalline hafnia", "design": {"dopant": "Pm", "codopant": "Lu", "share": 25}, "added_cations_1e14_per_cm2": {"Lu": 1.81, "Pm": 5.44}, "method": "Learned potentials made this structure. NEP89 quenched the two films, and PET-MAD relaxed them, and then, with every mass set to 25 u, melted the middle of the stack at 5000 K, held it at 3200 K for 4.5 ps, cooled it to 1400 K in 9 ps and then to 100 K, and relaxed it. r²SCAN in our DFT code at 500 eV (PAW, Γ point, dipole correction) then relaxed it for up to 12 steps, towards 0.12 eV/Å. Atoms tagged 0 stayed where the potentials put them, and those tagged 2 moved as one body. The undoped stacks' and crystalline oxides' values were calculated beforehand in our DFT code, with the same PAW files. A threshold shift is the vacuum step of a blank, which is the same stack with a layer of HfO₂, less this stack's. The learned potential is poor for open 4f shells, so it melted La in place of Pm, and only the DFT relaxation tells the two apart. There Pm is trivalent, with its 4f electrons held in the core, so their levels are left out of the gap.", "check_against_measurements": "This method missed its check: for six elements, differences between mean shifts were 0.32 V off, where 0.25 was allowed and predicting no change gives 0.44. That supports a large change's direction, and not its size. The other quantities are unchecked. No measured shift was compared for Lu. No measured shift was compared for Pm.", "limits": "There is no silicon channel, gate metal or fixed charge, and the layer was put at the interface by hand. The potentials have no explicit long-range electrostatics. PET-MAD's energies favour large dipoles more than r²SCAN's do, so it probably exaggerates differences between layers. The slab's free faces can set its gap. The melt's height is fixed by an assumed volume for each oxide, which the added thickness mostly repeats.", "note": "This is one small glass. Its step scatters from glass to glass by 0.6 to 1.2 V, depending on the layer, so only the mean of many is a prediction. A state's shares are as our DFT code divides it among the atoms, and another division would give other shares.", "caution": "Some of these results are doubtful; see the notes after them.", "zero_of_the_shifts": "The blank only adds HfO₂ to HfO₂, which should shift nothing, yet its vacuum step lies 0.26 ± 0.05 V from that of the stack with no layer, for an unknown cause. So the zero of these shifts is unsure by about that much, and those from the blank were mostly more negative than the measured ones.", "threshold_shift_of_all_cells_V": {"mean": -0.465, "standard_error": 0.071, "cells": 128, "mean_from_the_stack_with_no_layer": -0.201}, "r2SCAN": {"vacuum_step_hafnia_less_silica_eV": -1.856, "slab_gap_eV": 3.401, "highest_filled_state_shares": {"Si": 0.01, "O": 0.92, "Hf": 0.01, "Pm": 0.02, "Lu": 0.04}, "lowest_empty_state_shares": {"Si": 0.0, "O": 0.39, "Hf": 0.61, "Pm": 0.0, "Lu": 0.0}, "threshold_shift_V": 0.348, "largest_force_left_eV_per_angstrom": 0.537, "dopants": {"Lu": {"effective_coordination_number": 4.97, "oxygen_bond_angstrom": 2.194, "share_of_its_oxygens_on_Si": 0.4, "share_of_its_oxygens_on_Hf": 0.5}, "Pm": {"effective_coordination_number": 5.7, "oxygen_bond_angstrom": 2.37, "share_of_its_oxygens_on_Si": 0.54, "share_of_its_oxygens_on_Hf": 0.38}}, "Si_O_Si_bridges": 42, "oxygens_on_one_Si": 12, "O_O_bonds": 0}, "structure_from_the_learned_potentials": {"cell_angstrom": [10.5, 10.5, 29.0], "elements": "Si O O O O O O Si O Si O O Si O Si Si O O O O O O O Si O Si Si Si O Si O O Si O Si O O O Si Si O O O O O O Si Si O O O O O O Si Si O O O O O Si Si O O O O Si O Si O Si O Hf Hf O Hf Hf Hf O O Hf Hf O O Hf Hf O Hf O O O O O O O Hf O Hf Hf O O O Hf O O O O O O Hf O O Hf O O O Hf O O O Hf O O O Hf O Hf O O O O O O O Hf Hf O Hf Hf O O O O O Pm O O Lu O O O O O O Pm Pm O O Pm Lu O Pm Pm", "tags": "00010101010100010110011010101001110000010110100111100011001011001011111012222121222122121121212221111221221122111111122222211221112121211221211111111111111111111111", "positions_angstrom": [[4.192, 7.309, 6.24], [10.113, 2.678, 6.916], [5.676, 0.878, 5.118], [4.267, 4.733, 12.158], [7.445, 2.252, 6.624], [4.392, 7.324, 12.124], [2.158, 2.069, 6.395], [4.606, 8.912, 11.546], [2.629, 6.923, 6.013], [9.419, 4.721, 13.358], [1.363, 6.406, 8.341], [2.394, 6.06, 10.801], [7.486, 5.762, 8.575], [6.693, 7.176, 8.462], [5.198, 10.013, 5.937], [8.592, 0.252, 9.809], [8.448, 8.192, 6.374], [7.765, 5.52, 10.145], [8.976, 7.903, 11.042], [10.499, 6.681, 5.973], [5.989, 3.708, 5.25], [3.468, 2.793, 10.602], [0.952, 8.187, 10.233], [3.377, 1.341, 7.19], [8.126, 9.353, 13.344], [1.363, 6.176, 6.713], [0.657, 2.616, 12.292], [5.959, 2.256, 6.0], [3.331, 9.727, 11.951], [1.162, 3.162, 7.076], [6.44, 9.789, 6.958], [0.151, 1.693, 13.497], [1.153, 6.625, 9.913], [9.949, 10.294, 10.585], [8.837, 1.728, 7.221], [5.156, 6.067, 5.881], [8.263, 9.516, 8.777], [6.666, 4.734, 7.621], [5.213, 7.354, 9.078], [4.294, 6.413, 15.648], [4.788, 8.552, 5.334], [4.398, 2.41, 13.241], [4.83, 6.02, 9.9], [4.737, 2.256, 7.101], [7.534, 0.427, 11.049], [1.644, 3.34, 8.632], [6.424, 5.077, 6.026], [7.183, 10.452, 12.592], [6.863, 1.143, 13.611], [1.042, 1.989, 10.813], [4.1, 6.779, 17.218], [8.926, 6.031, 7.891], [8.643, 1.626, 8.829], [3.774, 10.405, 6.606], [3.58, 3.233, 12.17], [8.928, 6.29, 11.003], [4.245, 7.67, 7.838], [7.83, 5.786, 5.526], [5.081, 8.668, 10.02], [1.404, 4.589, 6.39], [0.406, 8.832, 12.755], [10.351, 8.858, 11.255], [8.938, 6.659, 6.381], [8.978, 0.225, 6.609], [2.912, 5.757, 15.146], [2.813, 1.052, 8.688], [10.355, 5.809, 10.432], [2.224, 2.236, 9.703], [10.15, 3.883, 12.168], [3.93, 6.018, 11.252], [4.663, 7.841, 14.911], [8.029, 9.513, 7.166], [0.679, 7.458, 16.621], [9.565, 1.361, 23.455], [4.317, 9.194, 22.354], [0.818, 7.755, 23.878], [6.066, 1.359, 23.456], [9.771, 5.477, 19.678], [9.565, 6.61, 23.454], [2.598, 9.127, 18.371], [2.567, 8.078, 22.062], [7.815, 9.197, 22.357], [2.566, 6.607, 23.451], [4.296, 4.112, 20.205], [0.813, 5.314, 23.821], [0.816, 3.944, 22.352], [9.524, 0.445, 19.727], [7.811, 5.317, 23.827], [2.533, 0.271, 19.689], [0.742, 9.465, 20.215], [7.817, 2.509, 23.881], [1.346, 10.263, 15.257], [6.066, 2.83, 22.066], [7.545, 2.748, 16.342], [7.817, 7.758, 23.882], [4.315, 7.755, 23.88], [7.815, 3.947, 22.355], [5.947, 9.539, 18.093], [7.811, 8.426, 18.151], [6.044, 0.344, 19.773], [7.777, 9.496, 20.093], [2.566, 2.827, 22.06], [4.314, 2.506, 23.88], [4.458, 8.159, 18.592], [7.811, 0.068, 23.83], [9.554, 0.108, 21.87], [0.778, 3.029, 16.215], [7.627, 8.231, 16.156], [0.818, 2.506, 23.879], [2.562, 0.103, 21.869], [2.613, 5.342, 19.796], [4.154, 6.66, 19.913], [2.572, 4.231, 18.112], [4.26, 2.809, 18.213], [4.51, 2.656, 16.237], [2.52, 1.589, 17.968], [7.749, 1.565, 19.965], [0.817, 9.194, 22.353], [9.565, 8.082, 22.066], [6.061, 0.106, 21.87], [0.813, 0.064, 23.823], [4.316, 3.944, 22.353], [2.563, 5.353, 21.868], [5.934, 4.178, 18.231], [2.082, 3.268, 12.824], [6.066, 6.607, 23.454], [6.06, 5.356, 21.868], [5.924, 5.43, 19.758], [0.838, 1.445, 19.856], [1.12, 6.646, 19.515], [4.316, 0.064, 23.825], [10.096, 4.602, 17.956], [6.067, 8.08, 22.066], [4.389, 9.44, 20.25], [9.554, 5.357, 21.869], [7.627, 2.897, 18.311], [0.846, 2.871, 18.288], [9.566, 2.831, 22.066], [2.566, 1.358, 23.453], [0.651, 8.28, 18.413], [4.316, 5.313, 23.824], [5.665, 5.606, 15.244], [9.235, 7.194, 18.864], [0.853, 4.138, 20.207], [8.642, 0.357, 15.721], [6.059, 3.448, 14.536], [6.057, 1.601, 18.126], [4.155, 0.024, 15.068], [1.049, 5.386, 16.097], [7.885, 4.504, 19.977], [9.499, 1.964, 18.198], [8.374, 3.754, 14.087], [5.891, 9.378, 12.438], [9.598, 9.637, 18.118], [6.428, 7.112, 18.85], [2.614, 1.712, 15.092], [6.243, 0.362, 15.891], [4.247, 1.427, 19.826], [10.345, 5.465, 14.427], [2.716, 8.922, 14.047], [9.422, 2.204, 15.293], [8.537, 5.886, 12.554], [6.764, 7.484, 14.039], [9.874, 9.173, 15.005]]}, "structure_after_r2SCAN": {"cell_angstrom": [10.5, 10.5, 29.0], "elements": "Si O O O O O O Si O Si O O Si O Si Si O O O O O O O Si O Si Si Si O Si O O Si O Si O O O Si Si O O O O O O Si Si O O O O O O Si Si O O O O O Si Si O O O O Si O Si O Si O Hf Hf O Hf Hf Hf O O Hf Hf O O Hf Hf O Hf O O O O O O O Hf O Hf Hf O O O Hf O O O O O O Hf O O Hf O O O Hf O O O Hf O O O Hf O Hf O O O O O O O Hf Hf O Hf Hf O O O O O Pm O O Lu O O O O O O Pm Pm O O Pm Lu O Pm Pm", "tags": "00010101010100010110011010101001110000010110100111100011001011001011111012222121222122121121212221111221221122111111122222211221112121211221211111111111111111111111", "positions_angstrom": [[4.192, 7.309, 6.24], [10.113, 2.678, 6.916], [5.676, 0.878, 5.118], [4.203, 4.675, 12.136], [7.445, 2.252, 6.624], [4.587, 7.195, 12.242], [2.158, 2.069, 6.395], [4.594, 8.801, 11.659], [2.629, 6.923, 6.013], [9.596, 4.601, 13.117], [1.363, 6.406, 8.341], [2.458, 6.233, 10.818], [7.486, 5.762, 8.575], [6.693, 7.176, 8.462], [5.198, 10.013, 5.937], [8.566, 0.258, 9.785], [8.448, 8.192, 6.374], [7.796, 5.473, 10.127], [8.935, 7.88, 10.929], [10.499, 6.681, 5.973], [5.989, 3.708, 5.25], [3.487, 2.81, 10.513], [0.9, 8.252, 10.089], [3.377, 1.341, 7.19], [8.188, 9.307, 13.184], [1.363, 6.176, 6.713], [0.681, 2.404, 12.169], [5.959, 2.256, 6.0], [3.286, 9.451, 12.22], [1.162, 3.162, 7.076], [6.44, 9.789, 6.958], [0.107, 1.434, 13.288], [1.191, 6.687, 9.902], [9.883, 10.308, 10.619], [8.837, 1.728, 7.221], [5.156, 6.067, 5.881], [8.263, 9.516, 8.777], [6.666, 4.734, 7.621], [5.213, 7.354, 9.078], [4.58, 6.171, 15.616], [4.788, 8.552, 5.334], [4.526, 2.318, 13.057], [4.868, 6.002, 9.909], [4.737, 2.256, 7.101], [7.434, 0.401, 10.945], [1.644, 3.34, 8.632], [6.424, 5.077, 6.026], [7.208, 10.392, 12.48], [6.955, 1.135, 13.452], [1.112, 1.795, 10.721], [4.279, 6.07, 17.244], [8.926, 6.031, 7.891], [8.643, 1.626, 8.829], [3.774, 10.405, 6.606], [3.603, 3.155, 12.089], [8.967, 6.277, 10.939], [4.245, 7.67, 7.838], [7.83, 5.786, 5.526], [4.989, 8.611, 10.094], [1.404, 4.589, 6.39], [0.393, 8.656, 12.638], [10.317, 8.834, 11.169], [8.938, 6.659, 6.381], [8.978, 0.225, 6.609], [3.167, 5.978, 14.856], [2.813, 1.052, 8.688], [10.43, 5.826, 10.456], [2.242, 2.222, 9.657], [10.218, 3.688, 11.915], [3.978, 6.003, 11.271], [5.054, 7.755, 15.576], [8.029, 9.513, 7.166], [1.034, 7.445, 15.98], [9.987, 1.209, 22.868], [4.74, 9.043, 21.767], [1.241, 7.604, 23.292], [6.488, 1.208, 22.869], [10.202, 5.376, 19.13], [9.987, 6.459, 22.867], [3.026, 8.916, 17.755], [2.989, 7.926, 21.475], [8.237, 9.046, 21.771], [2.989, 6.455, 22.864], [4.691, 4.0, 19.634], [1.235, 5.163, 23.234], [1.238, 3.792, 21.766], [9.921, 0.305, 19.163], [8.233, 5.165, 23.241], [2.939, 0.08, 19.1], [1.185, 9.3, 19.631], [8.239, 2.358, 23.294], [1.546, 10.164, 15.098], [6.489, 2.678, 21.479], [7.735, 2.655, 15.968], [8.24, 7.607, 23.295], [4.738, 7.604, 23.293], [8.237, 3.795, 21.769], [6.406, 9.423, 17.529], [8.246, 8.318, 17.564], [6.442, 0.162, 19.244], [8.197, 9.346, 19.545], [2.988, 2.676, 21.474], [4.736, 2.354, 23.293], [4.906, 7.992, 17.944], [8.234, -0.084, 23.243], [9.976, -0.044, 21.284], [1.176, 2.891, 15.761], [8.218, 7.823, 15.649], [1.241, 2.354, 23.292], [2.984, -0.049, 21.282], [3.124, 5.32, 19.147], [4.647, 6.638, 19.538], [2.921, 3.996, 17.609], [4.623, 2.676, 17.792], [4.893, 2.467, 15.807], [2.91, 1.4, 17.451], [8.172, 1.409, 19.475], [1.239, 9.042, 21.766], [9.987, 7.93, 21.479], [6.484, -0.045, 21.283], [1.235, -0.087, 23.236], [4.738, 3.793, 21.766], [2.985, 5.201, 21.282], [6.314, 4.041, 17.748], [2.118, 3.011, 12.778], [6.489, 6.456, 22.868], [6.482, 5.204, 21.281], [6.315, 5.367, 19.19], [1.226, 1.278, 19.325], [1.536, 6.5, 18.878], [4.739, -0.087, 23.239], [10.452, 4.479, 17.415], [6.489, 7.929, 21.48], [4.812, 9.272, 19.614], [9.976, 5.205, 21.282], [7.985, 2.797, 17.905], [1.254, 2.731, 17.822], [9.988, 2.68, 21.479], [2.988, 1.206, 22.866], [1.055, 8.155, 17.82], [4.738, 5.162, 23.238], [5.841, 5.471, 14.895], [9.646, 7.096, 18.346], [1.274, 4.027, 19.638], [8.709, 0.19, 15.564], [6.329, 3.347, 14.169], [6.405, 1.503, 17.744], [4.36, -0.244, 14.951], [1.311, 5.247, 15.682], [8.296, 4.394, 19.433], [9.863, 1.857, 17.638], [8.621, 3.652, 13.932], [5.921, 9.314, 12.457], [10.026, 9.51, 17.565], [6.831, 6.984, 18.179], [2.92, 1.476, 14.808], [6.407, 0.443, 15.64], [4.6, 1.271, 19.359], [10.711, 5.312, 13.995], [2.949, 8.621, 14.377], [9.647, 2.024, 15.147], [8.621, 5.817, 12.49], [6.922, 7.439, 13.894], [10.053, 9.155, 14.656]]}, "notes_on_the_results": {"known_limit": "Where our DFT code holds a lanthanide's 4f shell in the core, it uses pslibrary's PAW files with an added f projector. That projector was set by agreement with VASP, so a repeat in VASP isn't wholly independent. "}, "run_times": ["melt and quench of 2 cells with the learned potential PET-MAD, 64 runs (164 atoms): 3,929 to 6,379 s each on 4 vCPUs (AMD EPYC).", "r²SCAN relaxation in our DFT code, 128 runs (164 atoms): 197 to 1,053 s each on 16 vCPUs (AMD EPYC, Intel Xeon).", "HSE06 single point in our DFT code, 4 runs (164 atoms): 778 to 956 s each on 16 vCPUs (AMD EPYC, Intel Xeon)."]}